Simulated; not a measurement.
{"formula": "Ge4Te3Se", "space_group": "P2/c", "property": "point defect", "of": {"defect": "Te vacancy", "site": ["Te", "2e", 0, 0.3722, 0.25]}, "method": {"name": "r²SCAN+rVV10 supercell at one k-point, searched from several starting structures in PBEsol, corrected for its size, and set against HSE06's band edges", "program": "VASP 6.6.1, with our DFT code for the band edges and the permittivity, and pydefect 0.10.1 for the correction", "known_error": "Seven anion vacancies' levels were 0.6 eV from measured ones on average; formation energies were 0.5 eV off for Schottky and Frenkel pairs, nearly all in halides, and a like calculation of neutral oxygen vacancies was 0.8 eV off."}, "notes": ["Only the nearest neighbours are listed, so longer bonds may be left out."], "caution": "Some of these results are doubtful; see the notes after them.", "structure": {"cell": {"a": 7.178, "b": 8.523, "c": 7.197, "beta": 109.95}, "sites": [["Ge", "4g", 0.2473, 0.1483, 0.4917], ["Ge", "4g", 0.2679, 0.3413, 0.0157], ["Te", "2e", 0, 0.3722, 0.25], ["Te", "2e", 0, 0.8774, 0.25], ["Te", "2f", 0.5, 0.6231, 0.25], ["Se", "2f", 0.5, 0.1377, 0.25]], "relaxed_in": "r²SCAN+rVV10", "starting_structure": "a calculated one from the Alexandria database"}, "values": {"stable_charges": null, "transition_levels": null, "formation_energy_with_fermi_level_at_valence_band_top_eV": null, "formation_energy_with_fermi_level_in_mid_gap_eV": null}, "ground_state": {"method": "r²SCAN+rVV10", "program": "our DFT code", "energy_above_hull_meV_per_atom": 60, "magnetic_order": "none"}, "notes_on_the_results": {"notes": ["Charges from +2 to 0 were calculated, in a supercell of 48 atoms whose images lie 11.1 Å apart. There, at one mean-value k-point, away from Γ, VASP relaxed ten defect structures with PBEsol, and then, with r²SCAN+rVV10, the best at each charge that the defect held. A relaxation stops, often at its first step in the second functional, once it is predicted to gain under 4 meV more in the first or 8 meV in the second, and that gain is counted. One that runs out of steps may have up to 50 meV left. The size correction (after Kumagai and Oba) uses a static permittivity taken as 95 to over 200 by axis. In our DFT code's perturbation theory with r²SCAN a polar vibration is imaginary, at 97i cm⁻¹, perhaps only for want of k-points, and that vibration is taken as real and very soft. That functional gives this crystal a direct gap of only 0.39 eV, so the permittivity is a rough one, from a coarse k-mesh that avoids the points of high symmetry. Of three sites it is on the one that is lowest at a charge of +2, by 0.09 and 0.19 eV in PBEsol. Its other charges were started only there, and on another site its levels may differ.", "The band edges are HSE06's, by our DFT code, 0.6 eV apart. Aligned by the mean electrostatic potential, HSE06's valence-band top lies 0.10 eV below r²SCAN+rVV10's, and its conduction-band bottom 0.17 eV above r²SCAN+rVV10's, whose gap is 0.33 eV with the supercell's settings. These values leave out spin–orbit coupling, which narrows the ground state's gap by 0.03 eV. Unless it is said below, a deep level stays put while those edges move, so its depth changes by that edge's shift.", "The defect's levels aren't settled, since the perfect crystal itself gains by the distortion that the defect sets off.", "What follows is what came out all the same, and none of it is settled. Started from the distortion around one of the defect's states, the perfect supercell falls by 0.50 eV in PBEsol, and each state's energy may hold a gain of that kind. The states that are counted give no level in the gap.", "At a charge of 0, one Ge atom nearby moves 1.1 Å towards the site, and then has 2 Te at 2.79 Å and 2 Ge at 2.87 Å, while one other Ge atom moves 0.6 Å towards the site.", "At a charge of +2 it can rearrange, but the best such structure that was found misses being stable by 0.10 eV where it comes nearest: its 6 nearest Ge (at first 2.78 to 3.29 Å away) move by up to 0.4 Å outwards.", "Formation energy, not settled: 1.58 eV with the Fermi level in mid-gap (1.58 eV at the valence-band top and 1.58 eV at the conduction-band bottom), under the conditions of growth that favour the defect most, with a chemical potential, counted from the element at 0 K, of −0.14 eV for Te, in equilibrium with elemental Ge and solid GeTe from Alexandria. Under the conditions that favour it least, it costs 0.07 eV more. These energies put the crystal 60 meV per atom above its competing phases of other formulas, so it is taken as level with them, which narrows the chemical potentials' range or fixes them.", "No run was made at a negative charge, since the search stops where PBEsol shows no level of the defect's own for more electrons, so such a state isn't ruled out. Not every starting structure settled in the search for a distortion that traps an electron at a charge of +2, so a lower state at a charge of +1 may have been missed.", "The remaining notes are on the crystal's structure and ground state.", "In r²SCAN+rVV10, a gap as narrow as this crystal's is often half the real one, or less."]}, "run_times": {"this_property": ["Our DFT code, r²SCAN single point, 2 runs (16 atoms): 7 s (24 k-points) and 43 s (120 k-points) on 4 vCPUs.", "Our DFT code, r²SCAN single point with band energies, 4 runs (16 atoms): from 10 s (48 k-points, bands at 4 k-points) to 60 s (60 k-points, bands at 101 k-points) on 16 vCPUs, summing to 2.0 min.", "Our DFT code, r²SCAN single point with band energies (16 atoms, 60 k-points, bands at 55 k-points): 3 s on one H100 GPU.", "Our DFT code, r²SCAN single point with band energies (16 atoms, 60 k-points, bands at 25 k-points): 30 s on 4 vCPUs (Intel Xeon 6975P-C).", "Our DFT code, HSE06 single point with band energies (16 atoms, 40 k-points, bands at 8 k-points): 3.3 min on 32 vCPUs (Intel Xeon).", "Our DFT code, r²SCAN DFPT permittivity and Born charges with their ground state (16 atoms, 3×3×3 k-mesh): 4.6 min on 16 vCPUs (Intel Xeon 6975P-C).", "Our DFT code, r²SCAN DFPT Γ-point phonons with their ground state (16 atoms, 3×3×3 k-mesh): 2.6 min on one H100 GPU.", "pydefect, finite-size charge corrections, 9 runs: 2 to 3 s each on 4 vCPUs, summing to 22 s.", "Its runs, timed or not, include those on the perfect crystal, and any on an element, but not those behind its hull of competing phases."]}}